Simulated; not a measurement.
{"step": "Si–Si + H₂ → Si–H + H–Si", "site": "a vacancy of O", "place": "2.2 Å into the amorphous SiO₂ from interface 1, monoclinic HfO₂(001) under amorphous SiO₂", "stack": "monoclinic HfO₂(001) on amorphous SiO₂", "series": ["the reactions of one O vacancy (at O211, a vacancy of O) in a stack of monoclinic HfO₂(001) on amorphous SiO₂, by the reagent", "the step Si–Si + H₂ → Si–H + H–Si, at the O vacancy of amorphous SiO₂ in a stack of monoclinic HfO₂(001) on amorphous SiO₂, by its depth at interface 1, monoclinic HfO₂(001) under amorphous SiO₂"], "model": "The clean cell has 267 atoms and is 11.5 × 11.6 Å in the plane. It repeats 13 Å of monoclinic HfO₂ and 14 Å of amorphous SiO₂, with no vacuum. The periodic stack has 13 Å of monoclinic HfO₂(001), at its own lattice, and 14 Å of amorphous SiO₂, with two abrupt interfaces and no hydrogen. The glass was melted and quenched between the crystal's faces, with springs to keep the crystal whole, on the learned potential NEP89, and then annealed on the learned potential PET-MAD, while a restraint kept the layers from polarising along the normal. This one was chosen from 8 that r²SCAN relaxed, by their energies, gaps, built-in fields and odd coordinations. r²SCAN aged it by keeping whichever of 377 local disturbances lowered it, and relaxed its atoms and its period. It is one model of many possible local structures.", "method": "Plane-wave PAW DFT in our DFT code, with waves that fade out about a cutoff of 510 eV and end at 561, the one k-point (¼, ¼, ¼) and 0.01 eV of Gaussian smearing. A model of springs sketched routes for this step, with its possible partners and the sides from which they meet. PET-MAD and another learned potential followed those, and proposed 4 routes. The meta-GGA r²SCAN took a single point at each one's top, and relaxed the ends of the lowest 2, with all atoms free in a fixed lattice. It ran a climbing-image nudged elastic band of five inner images on 2 of them, and the one with about the lowest top is given, with a preference for the named bonds and for low ends. The values in the screened hybrid HSE06, the double range-separated hybrid HISS, r²SCAN+rVV10 and the GGA RPBE are single points on r²SCAN's structures. The periodic images of each stage's fitted dipole are removed by this study's own model of layered dielectrics. Every functional's start, top and end were solved with a search for lower electronic states. This is one step at one site of one model, and another mechanism can be lower. The energies have no vibrations, tunnelling or temperature.", "known_errors": "Against 10 measured activation energies of H₂'s reaction with dangling bonds and of the H's loss, with zero-point terms, HSE06 was 0.35 eV off on average (16% of their size). That missed our marks, but beat predicting no change between like cases. The others' mean misses were: HISS 0.36 eV (17%), r²SCAN 0.39 eV (18%). At the Si and Ge of a channel, its barriers counted from H₂ in the gas were on average 0.33 eV too low (21%), and its energies to free an H atom 0.48 eV too high (18%). Some of the measured barriers count from H₂ dissolved in the oxide, which could move that first error by 0.1 eV (6%) either way. Those are all in Si, SiGe, SiC or SiO₂, and no other material's, passivant's or step's energy was checked. In 162 cases drawn at random, a wider search from another seed found a top over 0.1 eV lower in r²SCAN for 11, by up to 1.05 eV (65% of its barrier). In 124 cases, VASP's r²SCAN barrier on the same structures differed by 0.01 eV on average (0.9%). A site alone was relaxed once from the clean stack's structure, with no search for lower forms. ", "notes": ["In r²SCAN the program warned that an end may lie above its minimum, which would make the barrier from it too low.", "In r²SCAN an atom over 5 Å away moves by over 0.4 Å between the ends, so the energies may include a change in the stack itself.", "In r²SCAN the path dips at least 0.16 eV under its end on that side of the top, so the barrier from that dip is higher.", "The hybrids' values are single points on r²SCAN's path.", "In HSE06, HISS, r²SCAN, r²SCAN+rVV10 and RPBE the top has an electron in the stack's own bands, or on atoms further from the site. Its energy then may depend on this thin cell, so no barrier or reaction energy uses it."], "conventions": "The reaction energy is the end's less the start's. Each is this route's own local minimum, with the reactants or the products side by side, and their lowest form can lie well under it. Atoms keep their numbers in the clean stack, but for added ones and the site's own H, which follow those, and z runs across the layers. Each near atom is given in one periodic image, so a bond may cross the cell's edge. An IAO charge is an atom's charge in our DFT code's intrinsic atomic orbitals.", "bonds_in_r²SCAN": {"broken": ["Si161–Si163", "H268–H269"], "formed": ["Si161–H269", "Si163–H268"]}, "reaction_energy_eV": {"HSE06": -0.53, "HISS": -0.66, "r²SCAN": -0.58, "r²SCAN+rVV10": -0.58, "RPBE": -0.3}, "eV over the neutral site alone and H₂ in the gas": {"start": {"HSE06": 0.02, "HISS": 0.02, "r²SCAN": -0.03, "r²SCAN+rVV10": -0.1, "RPBE": 0.04}, "end": {"HSE06": -0.5, "HISS": -0.64, "r²SCAN": -0.61, "r²SCAN+rVV10": -0.68, "RPBE": -0.26}}, "agreement_of_the_functionals": {"all_give_the_reaction_energy_one_sign": true}, "paths": {"r²SCAN": {"note": "These energies are of the electronic state that the band followed. With the atoms unmoved, the search for lower states lowered the top by 0.15 eV. Only the start, top and end were searched.", "distance_along_it_angstrom": [0.0, 2.98, 6.51, 10.99, 13.87, 16.23, 19.84], "uncorrected_energy_eV": [0.0, 0.66, 1.97, 3.4, 0.4, -0.75, -0.58], "lengths_angstrom": {"Si161–Si163": [2.37, 3.53, 4.33, 4.12, 3.79, 3.96, 3.59], "Si161–H269": [3.41, 4.04, 3.84, 2.85, 2.77, 2.94, 1.46], "Si163–H268": [4.32, 4.24, 4.35, 2.16, 1.53, 1.45, 1.46], "H268–H269": [0.74, 0.74, 0.74, 0.8, 2.12, 1.97, 1.98]}}}, "hydrogen's_vibrations_in_r²SCAN": {"moving_atoms_with_all_others_held": ["H268", "H269"], "harmonic_modes_per_cm": {"start": [78, 167, 188, 250, 274, 4405], "top": [355, 448, 565, 661, 714, 3194], "end": [778, 812, 892, 963, 2305, 2340]}, "note": "The top's unstable mode needs atoms that are held here, so it isn't among these, and the top's zero-point term keeps a mode too many.", "zero_point_energy_to_add_eV": {"barrier": {"H": 0.036, "D": 0.025}, "reverse_barrier": {"H": -0.133, "D": -0.094}, "reaction_energy": {"H": 0.169, "D": 0.12}}}, "electrons_in_HSE06": {"gap of monoclinic HfO₂, eV": 5.68, "start": {"iao_charges": {"H268": -0.01, "H269": 0.01, "Si163": 1.36, "Si161": 1.33}, "localised orbitals over the valence edge of monoclinic HfO₂": [{"eV": 1.03, "spin": "both", "filling": 1.0, "largest_shares": {"Si163": 0.24, "Si161": 0.21, "O249": 0.1, "O267": 0.1}}]}, "top": {"iao_charges": {"H268": -0.07, "H269": -0.06, "Si163": 1.68, "Si161": 1.71}, "hirshfeld_spins": {"Hf36": -0.22, "Si163": 0.17, "Hf35": -0.16, "H269": 0.09}}, "end": {"iao_charges": {"H268": -0.18, "H269": -0.18, "Si163": 1.57, "Si161": 1.53}}}, "ends_in_r²SCAN": {"start": [{"atom": "H268", "bonds_angstrom": {"H269": 0.743}}, {"atom": "H269", "bonds_angstrom": {"H268": 0.743}}, {"atom": "Si163", "bonds_angstrom": {"O240": 1.624, "O197": 1.626, "O202": 1.664, "Si161": 2.37}, "bond_angles_degrees": [89.9, 106.7, 107.2, 108.0, 113.5, 128.3]}, {"atom": "Si161", "bonds_angstrom": {"O149": 1.621, "O267": 1.677, "O146": 1.712, "Si163": 2.37}, "bond_angles_degrees": [93.2, 95.3, 101.0, 106.8, 114.0, 139.7]}], "end": [{"atom": "H268", "bonds_angstrom": {"Si163": 1.457}}, {"atom": "H269", "bonds_angstrom": {"Si161": 1.458}}, {"atom": "Si163", "bonds_angstrom": {"H268": 1.457, "O197": 1.592, "O240": 1.619, "O202": 1.63}, "bond_angles_degrees": [106.5, 107.5, 109.0, 109.7, 110.7, 113.5]}, {"atom": "Si161", "bonds_angstrom": {"H269": 1.458, "O149": 1.617, "O267": 1.637, "O146": 1.662}, "bond_angles_degrees": [103.2, 104.7, 106.3, 113.0, 113.2, 116.3]}]}, "near_atoms_in_r²SCAN_angstrom": {"start": {"H269": [1.1, 2.33, 2.18], "H268": [0.5, 2.77, 2.19], "O249": [0.73, -1.49, -1.54], "Hf46": [0.54, 0.23, -2.46], "O227": [-0.49, 1.92, -1.56], "O197": [-1.09, -2.18, 1.14], "O267": [2.64, 0.37, 1.52], "Si152": [-1.87, 1.96, -0.7], "O149": [1.88, 0.77, -0.99], "O237": [-1.9, 1.87, 0.92], "Si163": [0.33, -1.5, 1.57], "Si161": [1.87, -0.33, 0.2], "O202": [1.44, -2.72, 1.77], "O240": [0.1, -0.82, 3.02], "O146": [2.88, -1.68, -0.09], "Si184": [2.97, -2.63, 1.25], "O241": [-2.74, -2.55, -1.93], "Si178": [4.08, -0.22, 1.97], "Si155": [-1.87, -3.59, 1.44], "O191": [4.16, -0.17, -2.02], "O256": [-1.07, -4.35, 2.66], "O215": [3.91, -1.82, 2.29], "Si170": [-0.09, -0.69, 4.61], "Hf44": [3.71, 1.49, -2.84], "O242": [5.01, -0.02, 0.68], "O235": [2.9, 2.02, 4.39], "O260": [0.31, 5.59, 1.23], "O196": [1.52, -4.84, 3.22], "O140": [-0.07, 4.98, 3.95]}, "top, those over 0.1 Å from the start": {"H269": [0.0, 0.0, 0.0], "H268": [0.15, -0.33, 0.71], "O249": [1.42, -1.26, -1.46], "Hf46": [0.52, 0.35, -2.55], "O227": [-0.47, 2.03, -1.63], "O197": [-1.36, -2.08, 1.07], "O267": [2.63, 0.01, 0.84], "O149": [2.18, 1.07, -1.4], "O237": [-1.82, 1.95, 0.92], "Si163": [0.07, -2.15, 1.86], "Si161": [2.71, -0.42, -0.78], "O202": [1.44, -2.74, 1.25], "O240": [0.21, -1.33, 3.21], "O146": [3.46, -2.02, -0.38], "Si184": [3.06, -2.73, 1.04], "O241": [-2.83, -2.61, -1.92], "Si178": [3.9, -0.29, 1.8], "Si155": [-2.01, -3.57, 1.33], "O191": [4.08, -0.23, -1.8], "O256": [-0.67, -3.86, 2.43], "O215": [3.77, -1.87, 2.21], "Si170": [-0.06, -0.75, 4.71], "Hf44": [3.63, 1.55, -2.85], "O242": [5.14, 0.04, 0.85], "O235": [2.81, 2.36, 4.4], "O260": [0.23, 5.66, 1.22], "O196": [1.63, -4.73, 3.15], "O140": [-0.15, 5.26, 3.92]}, "end, those over 0.1 Å from the start": {"H269": [0.87, 0.34, 0.62], "H268": [-0.54, -1.05, 0.65], "O249": [0.81, -1.33, -1.58], "Hf46": [0.57, 0.33, -2.51], "O227": [-0.41, 1.95, -1.47], "O197": [-1.27, -2.89, 2.09], "O267": [3.16, 0.93, 1.28], "Si152": [-1.82, 2.03, -0.66], "O149": [2.2, 1.1, -1.31], "O237": [-1.89, 2.03, 0.96], "Si163": [-0.11, -1.84, 1.79], "Si161": [2.23, 0.29, 0.1], "O202": [1.28, -2.65, 1.54], "O146": [2.81, -1.26, -0.05], "Si184": [2.81, -2.33, 1.17], "O241": [-2.58, -2.44, -1.87], "Si178": [4.23, -0.09, 1.96], "Si155": [-2.22, -4.12, 1.66], "O191": [4.36, -0.07, -1.96], "O256": [-1.69, -5.3, 2.67], "O215": [3.57, -1.53, 2.37], "O242": [5.28, -0.37, 0.78], "O235": [2.89, 1.92, 4.4], "O260": [0.4, 5.73, 1.22], "O196": [0.95, -4.7, 3.44], "O140": [0.06, 4.54, 3.8]}}, "other_routes_in_r²SCAN": ["Its top lies 2.14 eV under the given one's, and in it Si161–O249 also breaks."], "run_times": ["r²SCAN relaxation in our DFT code (267 atoms): 128 s on 16 vCPUs (AMD EPYC).", "r²SCAN single point with a search for lower states in our DFT code, 2 runs (266 to 267 atoms): 174 to 220 s each on 32 vCPUs (AMD EPYC).", "sketches of the reaction's routes from a model of springs: 3 s on 2 vCPUs (AMD EPYC).", "searches for saddles and their ends with a learned potential, and not DFT (268 atoms): 104 s on one shared H100.", "r²SCAN single point in our DFT code, 4 runs (268 atoms): 154 to 214 s each on 16 vCPUs (AMD EPYC 9755, Intel Xeon, Intel Xeon 6975P-C).", "r²SCAN relaxation of a reaction's end in our DFT code, 7 runs (266 to 268 atoms): 245 to 1,125 s each on 16 vCPUs (AMD EPYC 9755, Intel Xeon, Intel Xeon 6975P-C).", "search of the reaction's routes with the learned potential PET-MAD (268 atoms): 1,199 s on 16 vCPUs (Intel Xeon).", "r²SCAN elastic band in our DFT code, 2 runs (268 atoms): 11,830 to 12,567 s each on 32 vCPUs (AMD EPYC 9755).", "r²SCAN relaxation of a reaction's end in our DFT code, 2 runs (268 atoms): 13 to 18 s each on one H100.", "r²SCAN single point with a search for lower states in our DFT code, 3 runs (268 atoms): 18 to 51 s each on one H100.", "HSE06 single point with a search for lower states in our DFT code, 5 runs (266 to 268 atoms): 63 to 109 s each on one H100.", "HISS single point with a search for lower states in our DFT code, 5 runs (266 to 268 atoms): 81 to 130 s each on one H100.", "RPBE single point with a search for lower states in our DFT code, 3 runs (268 atoms): 13 to 30 s each on one H100.", "RPBE single point with a search for lower states in our DFT code, 2 runs (266 to 267 atoms): 93 to 244 s each on 32 vCPUs (AMD EPYC, AMD EPYC 9755).", "r²SCAN+rVV10 single point with a search for lower states in our DFT code, 3 runs (268 atoms): 14 to 36 s each on one H100.", "r²SCAN+rVV10 single point with a search for lower states in our DFT code, 2 runs (266 to 267 atoms): 155 to 463 s each on 32 vCPUs (Intel Xeon).", "r²SCAN displacements of hydrogen in our DFT code, 3 runs (268 atoms): 407 to 559 s each on 16 vCPUs (AMD EPYC 9R45)."]}